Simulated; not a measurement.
{"formula": "Fe2CoRh8", "space_group": "C2/m", "property": "altermagnetism and spin splitting", "method": {"name": "r²SCAN", "program": "dft", "known_error": "Its classing of a given order agreed with a second analysis for all 137 antiferromagnets in our tests, so it is as sure as the calculated order and structure."}, "notes": ["In the calculated order, spins are parallel out to 2.75 Å, and opposed in all of the Co–Fe pairs at 3.73 Å and in none of the Co–Co pairs at 3.80 Å. The real crystal's pattern can be another.", "The remaining notes are on the crystal's structure and ground state.", "r²SCAN puts the magnetic metals Cr, Fe and Co too low in energy beside many of their compounds, so one that has been made can seem unstable, most of all where that element is among its competing phases.", "r²SCAN can give a metal moments that are too large, or that the real one lacks, and can choose the wrong order."], "structure": {"cell": {"a": 13.498, "b": 3.797, "c": 5.95, "beta": 105.61}, "sites": [["Fe", "4i", 0.2733, 0, 0.3555], ["Co", "2a", 0, 0, 0], ["Rh", "4i", 0.0936, 0, 0.4565], ["Rh", "4i", 0.1805, 0, 0.9081], ["Rh", "4i", 0.3593, 0, 0.8087], ["Rh", "4i", 0.4559, 0, 0.2662]], "relaxed_in": "r²SCAN", "starting_structure": "a calculated one from the Alexandria database"}, "values": {"is_altermagnet": false, "largest_spin_moment_within_a_sphere_μB": 3.29}, "ground_state": {"method": "r²SCAN", "program": "dft", "energy_above_hull_meV_per_atom": 57, "magnetic_order": "antiferromagnetic"}, "notes_on_the_results": {"notes": ["It isn't an altermagnet, since a translation takes one spin's atoms to the other's, which makes the two spins' bands the same at every k-point. None of the orders that were searched is one."]}}